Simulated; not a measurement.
{"formula": "LaIr4Se8", "space_group": "R-3m", "property": "optical response and colour of a metal", "method": {"name": "r²SCAN", "program": "dft", "known_error": "In our tests on 21 metals, its reflectance near 633 nm missed the measured one by 4 percentage points in the median, but by 19 to 28 in copper, TiN and AuAl₂, and in an earlier test by 38 in VN."}, "notes": ["The spectrum is that of independent particles, without local fields or spin–orbit coupling. The free electrons' damping isn't calculated, but taken as 0.1 eV. The transitions between bands are smeared by 0.1 eV, and their lifetimes, which would smooth peaks and dips, are left out.", "A reflectance is a flat surface's at normal incidence, and the colour is that of its mirror reflection in daylight. They and ε are means over polarisations. The film is free-standing and has that mean ε, and the sunlight is AM1.5G. The sphere is far smaller than the wavelength, and a value for a range is a mean over photon energy.", "r²SCAN misplaces the f levels of La, so the transitions from or to them are unreliable.", "The lowest plasmon is taken as the first energy at which ε₁ rises through zero with an ε₂ under 2, or under 5 if that zero is sharp. The strongest peak of energy loss can lie far higher."], "structure": {"cell": {"a": 7.572, "c": 18.623}, "sites": [["La", "3a", 0, 0, 0], ["Ir", "3b", 0, 0, 0.5], ["Ir", "9d", 0.5, 0, 0.5], ["Se", "6c", 0, 0, 0.2346], ["Se", "18h", 0.1629, 0.8371, 0.566]], "relaxed_in": "r²SCAN", "starting_structure": "a calculated one from the Alexandria database"}, "values": {"unscreened_plasma_energy_of_free_electrons_eV": 1.62, "least_unscreened_plasma_energy_over_polarisations_eV": 1.3, "polarisation_of_plasmon_and_onset": "across c", "lowest_plasmon_eV": 0.87, "interband_onset_eV": null, "width_of_clear_window_above_plasmon_eV": 0.0, "reflectance_percent": {"450 nm": 39, "550 nm": 38, "633 nm": 37, "650 nm": 37}, "permittivity_at_633_nm": {"ε1": 15, "ε2": 7.2}, "interband_ε2": {"0.5 eV": 15, "0.75 eV": 7.0, "1 eV": 0.73, "1.25 eV": 0.86, "1.5 eV": 1.4, "2 eV": 7.8, "3 eV": 11, "5 eV": 7.8}, "colour_CIELAB": {"L*": 68, "a*": -1, "b*": 0, "C*": 1}, "sunlight_absorbed_by_an_opaque_piece_percent": 66, "daylight_through_a_10_nm_film_percent": 35, "width_of_hyperbolic_range_eV": 0.0, "absorption_of_a_small_sphere_in_water_um2_per_um3": {"400 to 700 nm": 8.2, "700 to 1350 nm": 1.2}, "mean_interband_ε2_from_800_to_2500_nm": 4.3}, "ground_state": {"method": "r²SCAN", "program": "dft", "energy_above_hull_meV_per_atom": 101, "magnetic_order": "none"}, "notes_on_the_results": {"notes": ["The free electrons' plasma energy is 1.62 eV (1.8 across c and 1.3 along c). The plasmon is given for light polarised across c, where the crystal conducts best. That polarisation's ε₁ first rises through zero at 0.36 eV, but with an ε₂ of 28 that is too damped to count as a plasmon. The lowest zero that is sharp, or has little loss, is the plasmon at 0.87 eV. By axis, the lowest plasmons are: 0.87 eV (a zero at 0.36 eV is too damped) across c and none under 8 eV (a zero at 0.39 eV is too damped) along c.", "Up to 8 eV, the mean ε₂ of the transitions between bands has a local peak of 12 at 2.5 eV. For light polarised across c, the ε₂ of the transitions between bands is already over 1 at 0.3 eV, the lowest energy that is looked at, so no onset is given. But it falls under 1 higher up. Counting only energies below 5 eV, it stays there longest from 0.98 eV, and that stretch ends at 1.50 eV. It is over 1 at the plasmon, so no clear window, in which it would stay under 1, opens there.", "At 633 nm, by axis, ε is 18 + 8.6i across c and 9.6 + 4.3i along c. Depending on the polarisation, it reflects 42% across c and 29% along c, a contrast of 13 points.", "Between 0.5 and 5 eV, a small sphere of it in water absorbs with its most prominent peak at 0.84 eV, where its cross-section for each volume is 13 μm² per μm³ and ε is −1.6 + 3.7i for the polarisation that absorbs most. By 5 eV that cross-section has risen further, to 47. The sphere's plasmon needs ε₁ near −3.5 and a small ε₂.", "From 0.62 eV to 0.86 eV, ε₁ is negative for one polarisation and positive for another, and that is the widest of several such stretches. But to count as hyperbolic it has to be larger in size than ε₂ in both, and no such range is 0.05 eV wide. Within that stretch it comes nearest at 0.80 eV, where ε is −3.9 + 6.0i across c and 5.1 + 1.2i along c.", "The remaining notes are on the crystal's structure and ground state.", "The ground state's Fermi level lies about 0.2 eV below a gap of about 1.1 eV, with 1 hole between them for every 13 atoms."]}, "run_times": {"this_property": ["r²SCAN single point with independent-particle optics (13 atoms, 6×6×6 k-mesh, 222 bands, k·p interpolation between the k-points): 4.8 min on 4 vCPUs (Intel Xeon)."]}}